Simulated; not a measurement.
{"formula": "Rb3Sm2ErTe6", "space_group": "C2/m", "property": "band gap", "method": {"name": "HSE06, without phonons or spin–orbit coupling", "program": "our DFT code", "known_error": "In our tests on six semiconductors with 4f electrons in the core, HSE06's gap was narrower than the measured one, mostly an edge of absorption, by 0.35 eV on average and by up to 0.6."}, "notes": ["Spin–orbit coupling, which is left out, may narrow this gap.", "In our tests on 257 tellurides, it took 0.2 eV off the gap in the median, and up to 0.6.", "HSE06's band edges were sought on its k-mesh, at points where the ground state's bands lie at or near their edges, and where its own levels pointed to a narrower gap. So a place that symmetry doesn't fix is usually taken from those bands, and is only rough.", "Real 4f levels can lie within the gap, and absorb light below it.", "The gap with spin–orbit coupling isn't calculated, since our PAW files with 4f electrons in the core are only scalar-relativistic.", "Coordinates of k are in the reciprocal axes of the conventional cell.", "The remaining notes are on the crystal's structure and ground state.", "Sm and Er are calculated as trivalent, with their 4f electrons held in the core, so those moments and levels are left out. Their PAW files are pslibrary's, regenerated with an added f projector that was set by agreement with VASP.", "Sm's empty 4f level may really lie below the conduction band, and narrow the gap."], "structure": {"cell": {"a": 7.827, "b": 13.557, "c": 8.833, "beta": 107.19}, "sites": [["Rb", "2a", 0, 0, 0], ["Rb", "4g", 0, 0.331, 0], ["Sm", "4h", 0, 0.1663, 0.5], ["Er", "2d", 0, 0.5, 0.5], ["Te", "4i", 0.2416, 0, 0.7043], ["Te", "8j", 0.2311, 0.3366, 0.7033]], "relaxed_in": "r²SCAN+rVV10", "starting_structure": "a calculated one from the Alexandria database"}, "values": {"band_gap_eV": 1.92, "gap_type": "indirect", "valence_top_at": "Γ", "conduction_bottom_at": "zone-boundary point k = (0, 1, 0)", "least_direct_gap_eV": 2.55, "least_direct_gap_at": "near k = (0, 0.89, 0)", "band_gap_with_spin_orbit_eV": null}, "ground_state": {"method": "r²SCAN+rVV10", "program": "our DFT code", "energy_above_hull_meV_per_atom": 1, "band_gap_eV": 1.55, "magnetic_order_without_4f_moments": "none"}, "run_times": {"this_property": ["Our DFT code, HSE06 single point with band energies (12 atoms, 3×3×3 k-mesh, bands at 9 k-points): 9.0 min on 16 vCPUs (Intel Xeon)."]}}